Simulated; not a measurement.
{"formula": "GdMnTeO6", "space_group": "C2/c", "property": "magnetic ordering temperature, exchange couplings and magnons", "method": {"name": "r²SCAN+U (U = 1.7 eV on Mn) fit to collinear orders' energies, with a classical Monte Carlo", "program": "The DFT code and UppASD 6.0.2", "known_error": "On oxides and fluorides with a U it was mostly too low, and came within a quarter of the measured ordering temperature for 7 of 9 in our first test but only 1 of 11 in a second, where it gave 0.1 to 2 times the measured one, and it was far too high for a ferromagnetic iodide."}, "notes": ["These values belong to the calculated collinear order, which may well not be the real one, and another order would have others.", "The couplings are from the energies of collinear orders, with the relaxed crystal held. 23 runs were made, in cells of up to 36 atoms. The k-meshes have 24 to 42 points.", "The model leaves out anisotropy, which can hold a collinear order against a small gain.", "The Curie–Weiss temperature is much rougher than an ordering temperature, and can have the wrong sign where couplings compete.", "A coupling's neighbours are the number of such pairs that an atom of its first site has, on average.", "With a U the couplings and magnons may still be too strong. Classical spins order too low, which can hide that in the temperature.", "The values leave out spin–orbit coupling.", "The remaining notes are on the crystal's structure and ground state.", "In our tests on oxides, the gap in r²SCAN with a U missed measured ones by 0.5 eV on average, and was about as often too wide as too narrow.", "r²SCAN+U can choose the wrong magnetic order, or give one to a crystal that really has none.", "With a U, an order of the d orbitals can distort a crystal far more than it really does."], "caution": "Some of these results are doubtful; see the notes after them.", "structure": {"cell": {"a": 5.3, "b": 8.764, "c": 9.883, "beta": 91.49}, "sites": [["Gd", "4a", 0, 0, 0], ["Mn", "4e", 0, 0.3291, 0.25], ["Te", "4e", 0, 0.6659, 0.25], ["O", "8f", 0.1331, 0.4972, 0.3578], ["O", "8f", 0.1583, 0.1904, 0.8665], ["O", "8f", 0.1903, 0.1745, 0.3525]], "relaxed_in": "r²SCAN+U (U = 1.7 eV on Mn)", "starting_structure": "a calculated one from the Open Quantum Materials Database"}, "values": {"curie_temperature_K": null, "mean_field_temperature_K": null, "curie_weiss_temperature_K": 3.9, "model_keeps_the_order": false, "magnon_bandwidth_meV": null, "mean_spins_with_what_they_induce_μB": {"Gd": 7.0, "Mn": 4.0}, "chief_couplings": [{"pair": "Gd–Mn", "distance_Å": 3.8, "neighbours": 2, "J_meV": -0.03}, {"pair": "Gd–Mn", "distance_Å": 3.88, "neighbours": 2, "J_meV": 0.38}, {"pair": "Gd–Mn", "distance_Å": 3.96, "neighbours": 2, "J_meV": 0.06}, {"pair": "Gd–Mn", "distance_Å": 6.38, "neighbours": 2, "J_meV": 0.07}, {"pair": "Gd–Gd", "distance_Å": 4.94, "neighbours": 2, "J_meV": -0.01}, {"pair": "Gd–Gd", "distance_Å": 5.12, "neighbours": 2, "J_meV": 0.02}, {"pair": "Gd–Gd", "distance_Å": 7.07, "neighbours": 4, "J_meV": 0.0}, {"pair": "Mn–Mn", "distance_Å": 5.12, "neighbours": 4, "J_meV": -0.11}, {"pair": "Mn–Mn", "distance_Å": 5.3, "neighbours": 2, "J_meV": 0.49}, {"pair": "Mn–Mn", "distance_Å": 5.72, "neighbours": 2, "J_meV": 0.04}, {"pair": "Mn–Mn", "distance_Å": 5.78, "neighbours": 2, "J_meV": 0.05}]}, "ground_state": {"method": "r²SCAN+U", "program": "dft", "energy_above_hull_meV_per_atom": 0, "magnetic_order": "ferromagnetic", "kind_of_order_is_decided_in_this_method": false}, "notes_on_the_results": {"notes": ["They are fitted to E = −Σ J e·e over pairs of unit vectors, so a positive J favours parallel spins. There are 16 couplings, out to 7.6 Å, which take in those of longer bonds. Of the couplings, 5 are too small to tell from none, and taken as none. The fit has no separate term for 4 bonds within that reach, the shortest at 6.47 Å, so their couplings are either missing or taken in by others. The fit misses the energies by 0.00 meV per spin, where those energies span 1.3 meV per spin. One of the orders lies 0.10 meV per spin below the calculated order.", "All of one atom's couplings add up to: Gd +0.97, Mn +1.67 meV.", "Cooled in UppASD, the model ends in another collinear order, 0.10 meV per spin below this order. That gain is 12.8% of the cooled state's energy. In that state the Mn–Mn pairs at 5.12 Å that are parallel in this order have a mean cosine of −1.00, and the Gd–Mn pairs at 6.38 Å that are parallel in this order have a mean cosine of −1.00.", "In a classical Monte Carlo (UppASD) the cooled state orders at 4.2 K, against 7.0 K in mean field. Since that state isn't the collinear order that was calculated, neither of its temperatures is given as a value.", "With the same couplings, quantum spins that all had one S would have mean-field and Curie–Weiss temperatures (S + 1)/S times as large as these classical ones. But the model's moments differ in size, and if the real spins do too, no such factor holds.", "The remaining notes are on the crystal's structure and ground state.", "The crystal's relaxation began in space group P-31c with 18 atoms in the primitive cell, and didn't keep that symmetry.", "The magnetic order is undecided, since the lowest states are too close to rank with confidence.", "The gap depends on the order: in r²SCAN+U and on the same k-points, another state, with opposed spins and no net moment, has a gap that is 0.16 eV wider."]}, "run_times": {"this_property": ["r²SCAN+U single point, 3 runs (18 atoms, 42 k-points, spin-polarised): 25 to 45 s each on 4 vCPUs (Intel Xeon), summing to 1.7 min.", "r²SCAN+U single point, 20 runs (spin-polarised): from 11 s to 40 s (both of those: 36 atoms, 24 k-points) on 16 vCPUs, summing to 9.8 min.", "UppASD, classical Heisenberg Monte Carlo temperature scan with the model's ground state (4 spins and 34 couplings per cell, supercells of some thousands of spins): 29 s on 16 vCPUs (AMD EPYC).", "Together these used 2.8 vCPU-hours."]}}